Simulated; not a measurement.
{"formula": "BeSiN2", "space_group": "Pna2_1", "property": "relaxed structure and ground state", "method": {"name": "LDA", "program": "dft", "in_general": "The crystal is relaxed with density functional theory in a plane-wave PAW code, using LDA, the local density approximation, with spin. DFT starts from a learned potential's guess (PET-MAD or PET-OMat) where that lies near the starting structure, and from the starting structure too where the guess goes far. A few collinear magnetic orders are tried wherever a moment survives, and the relaxation keeps the starting symmetry unless such an order lowers it. All this is at 0 K, for perfectly ordered crystals, without zero-point energy, spin–orbit coupling, a Hubbard U or long-range dispersion forces.", "caveats": ["Its PAW files were made for PBE, and in tests two programs' LDA formation energies typically differed by 0.01 eV per atom, and by 0.02 in oxides."]}, "values": {"volume_Å3_per_atom": 8.14, "density_g_per_cm3": 3.32, "formation_energy_eV_per_atom": -1.547, "band_gap_eV": 4.96, "least_direct_gap_eV": 5.12, "magnetic_order": "none"}, "structure": {"cell": {"a": 4.936, "b": 5.694, "c": 4.637}, "sites": [["Be", "4a", 0.0829, 0.1252, 0], ["Si", "4a", 0.086, 0.625, -0.0008], ["N", "4a", 0.0831, 0.1267, 0.3777], ["N", "4a", 0.0804, 0.6234, 0.3752]], "relaxed_in": "LDA", "starting_structure": "a measured one from the Crystallography Open Database", "before_relaxation": {"space_group": "Pna2_1", "cell": {"a": 4.977, "b": 5.747, "c": 4.674}, "sites": [["Be", "4a", 0.083, 0.125, 0], ["Si", "4a", 0.083, 0.625, 0], ["N", "4a", 0.083, 0.125, 0.376], ["N", "4a", 0.083, 0.625, 0.376]]}}, "measured": ["Measured at an unlisted temperature: a = 4.977 Å, b = 5.747 Å and c = 4.674 Å (Eckerlin, Zeitschrift für anorganische und allgemeine Chemie 353, 225, 1967; COD 1535904). The relaxed volume is 2.5% smaller. In the measured cell, the relaxed fractional coordinates put every atom within 0.02 Å of its measured place."], "notes_on_the_results": {"notes": ["Relaxed BeSiN₂: space group Pna2_1, 16 atoms in the primitive cell, 8.14 Å³ per atom, 3.32 g/cm³", "Neighbours: Be has 4 N (1 at 1.74, 2 at 1.75 and 1 at 1.76 Å) [BeN₄ tetrahedron]. Si has 4 N (2 at 1.73 and 2 at 1.74 Å) [SiN₄ tetrahedron]. N1 has 2 Si at 1.73 and 1.74 Å and 2 Be at 1.75 Å. N2 has 2 Si at 1.73 and 1.74 Å and 2 Be at 1.74 and 1.76 Å. The shortest Be–Si distance is 2.83 Å, Be–Be 2.84 Å and Si–Si 2.85 Å.", "Formation energy: −1.547 eV per atom, from hcp Be (space group P6_3/mmc), Si (space group Fd-3m) and N₂ molecules.", "Magnetism: no moments survive from a start with parallel spins.", "Band gap (LDA): 4.96 eV, indirect, from Γ to a point near k = (0, 0.35, 0). The least direct gap is 5.12 eV, at a point near k = (0, 0.28, 0). Here k is in the reciprocal axes of the conventional cell."]}, "run_times": {"this_calculation": ["LDA single point, 2 runs (16 atoms): 12 s (72 k-points, spin-polarised) and 16 s (300 k-points) on 4 vCPUs (AMD EPYC).", "LDA relaxation (16 atoms, 72 k-points, 6 steps): 14 s on 4 vCPUs (AMD EPYC).", "LDA single point with band energies, 3 runs (16 atoms, 72 k-points): from 7 s (bands at 7 k-points) to 18 s (bands at 114 k-points) on 4 vCPUs (AMD EPYC), summing to 36 s.", "Together these used 5.2 vCPU-minutes."]}}